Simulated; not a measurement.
{"formula": "FeTa3S6", "space_group": "P6_322", "property": "surface energy and work function", "of": {"face": "(1 0 -1 1)", "terminations": ["Ta, with S at 0.19 Å, S at 0.57 Å, Ta at 0.77 Å, S at 0.95 Å, S at 1.36 Å, Ta at 1.52 Å, S at 1.73 Å, S at 2.13 Å, Ta at 2.31 Å, S at 2.49 Å and Fe at 2.69 Å beneath it as cut", "S, with S at 0.42 Å, Ta at 0.59 Å, S at 0.79 Å and Fe at 0.98 Å beneath it as cut"]}, "method": {"name": "r²SCAN on a slab", "program": "dft", "known_error": "In our r²SCAN tests on four faces of Fe and Ni, work functions were 0.25 to 1.0 eV too low, and Fe's mean surface energy matched measurement; other magnets' are untested."}, "notes": ["The slab was started in the crystal's magnetic order, and no other was tried at the face.", "The surface stress is rough: in our test on one face of a metal, it went from 0.8 to 1.9 N/m with the mesh and the thickness.", "The moments are sizes, for each element's outermost atoms, however deep those lie. Each is within a sphere whose radius is about 0.4 of its atom's shortest bond, so a change in that bond at the face changes the value by that alone.", "The cut breaks 11.7 Ta–S (2.46 to 2.50 Å), 10.4 Ta–Ta (3.33 Å), 2.6 Fe–S (2.44 to 2.46 Å) and 1.3 Fe–Ta (3.10 Å) bonds per nm², for the two new faces together.", "The slab's two sides differ, so its energy and stress are their means, and any pair of numbers is in the order of the terminations.", "The slab is bare and stoichiometric. A learned potential (PET-OMat) chose its cut and starting positions, from which r²SCAN relaxed it, with its middle held. A reconstruction may have been missed, and no other thickness was tried.", "The values leave out spin–orbit coupling.", "The remaining notes are on the crystal's structure and ground state.", "Without a U, r²SCAN can turn an insulating sulfide or selenide with moments into a metal, as r²SCAN did GaV₄S₈ in our tests, though most such metals had no gap in HSE06 either.", "r²SCAN can give a metal moments that are too large, or that the real one lacks, and can choose the wrong order."], "caution": "Some of these results are doubtful; see the notes after them.", "structure": {"cell": {"a": 5.769, "c": 12.318}, "sites": [["Fe", "2c", "1/3", "2/3", 0.25], ["Ta", "2a", 0, 0, 0], ["Ta", "4f", "1/3", "2/3", 0.5018], ["S", "12i", 0, 0.3324, 0.3732]], "relaxed_in": "r²SCAN", "starting_structure": "a calculated one from the Materials Project", "slab": {"atoms": 120, "thickness_A": 13.9, "surface_cell": {"a": 11.54, "b": 13.6, "gamma": 77.8}}}, "values": {"mean_surface_energy_J_per_m2": 1.32, "work_function_eV": [4.43, 4.69], "mean_tensile_surface_stress_averaged_over_directions_N_per_m": 0.6, "outer_atoms_move_out_from_slab_middle_A": [{"Ta": -0.44}, {"S": -0.05}], "moment_within_spheres_of_topmost_atoms_μB": [{"Fe": 3.02}, {"Fe": 3.27}], "their_moment_within_spheres_in_the_crystal_μB": [{"Fe": 3.22}, {"Fe": 3.22}]}, "ground_state": {"method": "r²SCAN", "program": "dft", "energy_above_hull_meV_per_atom": 0, "magnetic_order": "antiferromagnetic"}, "notes_on_the_results": {"notes": ["Relaxing moves S atoms by up to 2.1 Å, so the values are of a face that has rearranged, and may no longer end as it was cut.", "The final run, on a finer mesh than the relaxation's, leaves forces of up to 0.12 eV/Å, so the moves are rough.", "Another cut of this face gives 1.38 J/m², as the mean of its two sides.", "The remaining notes are on the crystal's structure and ground state.", "A non-collinear magnetic order, of which none was calculated, is likely to be lower.", "In its magnetic order, a distortion shifts atoms by up to 0.01 Å, which is averaged out in the structure that is given."]}, "run_times": {"this_property": ["The learned potential PET-OMat, first guess at the structure, which DFT may not use (40 atoms): 13 s on 4 vCPUs (AMD EPYC).", "The learned potential PET-OMat, screening and relaxations of candidate slabs, 5 runs: from 8 s (at most 96 atoms) to 3.7 min (at most 96 atoms, 5 faces) on 16 vCPUs, summing to 9.5 min.", "r²SCAN relaxation in a fixed cell, 4 runs (spin-polarised, cell with vacuum): from 3.0 min (40 atoms, 28 k-points, 4 steps) to 8.5 min (80 atoms, 21 k-points, 6 steps) on 16 vCPUs (AMD EPYC), summing to 23 min.", "r²SCAN relaxation in a fixed cell, 2 runs (120 atoms, 12 k-points, spin-polarised, cell with vacuum): 9.7 min (7 steps) and 30 min (14 steps) on 32 vCPUs (AMD EPYC).", "r²SCAN single point, 5 runs (spin-polarised): from 3.4 min (40 atoms, 350 k-points) to 10 min (40 atoms, 60 k-points, cell with vacuum) on 16 vCPUs (AMD EPYC), summing to 34 min.", "r²SCAN single point, 4 runs (spin-polarised): from 5.9 min (40 atoms, 300 k-points) to 17 min (120 atoms, 20 k-points, cell with vacuum) on 32 vCPUs (AMD EPYC), summing to 50 min.", "Together these used 66 vCPU-hours.", "These runs were for 6 cuts of its faces together."]}}